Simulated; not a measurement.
{"formula": "MgPd2Sb", "space_group": "Fm-3m", "property": "orbital make-up of the electronic states", "method": {"name": "r²SCAN, with Löwdin's projections of the states", "program": "our DFT code", "known_error": "In our tests on 61 crystals, our DFT code and VASP agreed within 0.05 eV on a centre and 1 point on a share nine times in ten, but another choice of orbitals often changes a share by 10 to 60% of itself, and typically moves a centre by 0.1 eV, or by 0.3 for an early metal's d and 0.7 for a metal's p."}, "notes": ["Our DFT code projects the states on free atoms' orbitals, made orthogonal by Löwdin's method, and our own script averages over energy, so counts and shares are approximate.", "A shell's centre is the mean energy of the middle 80% of its filled states, over all its element's atoms, and its marks are the means around their 10% and 90% points. Its count includes its share of the bonds, so a formally empty shell has one too.", "Energies are from the Fermi level, and states are counted down to −12 eV, or −17 for Sb 5s and Sb 5p. A shell may have gaps between its marks, so its centre is a mean and needn't be a level. Weight in a distant band can pull a mark far out, and the centre too.", "Densities of states are of both spins, and are converged to about 5%, except beside narrow peaks and in dips. Those at the Fermi level are averaged over about 0.1 eV, so beside a steep edge they take in its tail.", "The rest of the states lies in shells that aren't named, such as most elements' outer s, or in no orbital, as between the atoms. Most metals' empty p shells aren't projected on, so their neighbours' counts and shares take in part of that weight.", "These states are calculated without spin–orbit coupling, which would split Sb 5p."], "values": {"filled_shells": {"Pd 4d": {"electrons_per_atom": 9.5, "centre_eV": -3.34, "lower_mark_eV": -5.1, "upper_mark_eV": -1.7}, "Sb 5s": {"electrons_per_atom": 1.6, "centre_eV": -10.14, "lower_mark_eV": -11.4, "upper_mark_eV": -2.4}, "Sb 5p": {"electrons_per_atom": 3.8, "centre_eV": -4.22, "lower_mark_eV": -6.5, "upper_mark_eV": -0.7}}, "states_at_the_fermi_level_per_eV_per_atom": 0.3, "mean_states_per_eV_per_atom_in_ranges_from_the_fermi_level": {"−1.5 to 0 eV": 0.54, "−0.3 to 0 eV": 0.33, "0 to 0.3 eV": 0.29, "0 to 1.5 eV": 0.18}, "shares_at_the_fermi_level_percent": {"Sb 5p": 41, "Pd 4d": 34, "Sb 5s": 6, "the rest": 20}, "states_at_the_fermi_level_per_eV_per_atom_of_its_element": {"Pd 4d": 0.2, "Sb 5s": 0.067, "Sb 5p": 0.48}}, "structure": {"cell": {"a": 6.49}, "sites": [["Mg", "4a", 0, 0, 0], ["Pd", "8c", 0.25, 0.25, 0.25], ["Sb", "4b", 0.5, 0.5, 0.5]], "relaxed_in": "r²SCAN", "starting_structure": "a calculated one from the Materials Cloud three-dimensional crystals database, as copied in the data set Massive Atomic Diversity"}, "ground_state": {"method": "r²SCAN", "program": "our DFT code", "energy_above_hull_meV_per_atom": 31, "magnetic_order": "none"}, "notes_on_the_results": {"notes": ["Within 1.5 eV of the Fermi level the density of states, per eV and atom and averaged over about 0.1 eV, is highest (0.97) at −1.25 eV. It stays above half of that from −1.43 to −0.63 eV. Within 1.5 eV of the Fermi level it is lowest (0.080) at +1.25 eV."]}, "run_times": {"this_property": ["Our DFT code, r²SCAN single point with density of states (4 atoms, 10×10×10 k-mesh, 18×18×18 k-mesh for the density of states): 6 s on 4 vCPUs (AMD EPYC)."]}}